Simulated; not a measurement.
{"formula": "Mn3TiSe6", "space_group": "R3", "property": "lattice thermal conductivity", "of": {"temperature_K": 600}, "method": {"name": "the phonons' Boltzmann equation with three-phonon, four-phonon and isotope scattering but none by electrons or spins, and wave-like tunnelling between branches, on forces from r²SCAN", "program": "The DFT code, phono3py 4.13 and FourPhonon 1.3, with our own scripts for the force constants", "known_error": "In our tests near 300 K, some in PBEsol, crystals that were too anharmonic for this method or had imaginary modes came out at 0.3 to 4 times the measured value."}, "notes": ["The crystal is taken as perfectly ordered, and any mixing of its elements on one kind of site, as in a solid solution, would usually lower the conductivity, and greatly if their masses differ widely.", "An element's sites are numbered in the order in which the structure lists them.", "The supercells' electrons are smeared by 0.2 eV, which weakens any anomaly that comes from the Fermi surface.", "Wavevectors q are in the reciprocal axes of the conventional cell.", "The remaining notes are on the crystal's structure and ground state.", "Without a U, r²SCAN can turn an insulating sulfide or selenide with moments into a metal, as r²SCAN did GaV₄S₈ in our tests, though most such metals had no gap in HSE06 either.", "r²SCAN can give a metal moments that are too large, or that the real one lacks, and can choose the wrong order."], "caution": "Some of these results are doubtful; see the notes after them.", "structure": {"cell": {"a": 6.489, "c": 17.571}, "sites": [["Mn", "3a", 0, 0, 0], ["Mn", "3a", 0, 0, 0.1875], ["Mn", "3a", 0, 0, 0.4962], ["Ti", "3a", 0, 0, 0.6834], ["Se", "9b", 0.0078, 0.6913, 0.5917], ["Se", "9b", 0.0199, 0.3466, 0.7574]], "relaxed_in": "r²SCAN", "starting_structure": "a calculated one from the Alexandria database"}, "values": {"conductivity_W_per_m_K": null}, "ground_state": {"method": "r²SCAN", "program": "dft", "energy_above_hull_meV_per_atom": 64, "magnetic_order": "ferromagnetic"}, "notes_on_the_results": {"notes": ["The conductivity isn't settled, since in displacements as large as thermal motion's at 600 K the cubic forces are 32.9% of the harmonic ones, and we trust force constants of the lattice at rest only up to 30%. Its phonons' widths are on average 7.5% of their frequencies. The fitted force constants give no imaginary phonon.", "The solution itself came to 1.11 W/(m K), as a mean over directions. That and the figures below may be far off, and count as no values. In our tests, crystals that were too anharmonic mostly came out at 0.4 to 0.9 times their measured conductivities, but CuI at 4 times. The force constants were fitted to the forces in 142 randomly displaced supercells, without the long-range forces of Born charges, which need a gap.", "By direction, the solution came to 0.98 W/(m K) in the plane of a and b, and 1.36 along c.", "The forces are those of the ferromagnetic state that was calculated, at 0 K. Heat that the spins carry is left out, and so is their scattering of phonons. That scattering would lower the lattice's part, above all where the spins are disordered. In r²SCAN the crystal has no gap, or one of under 0.1 eV. Heat that electrons carry, which is most of a good metal's, is left out, and so is their scattering of phonons. In our test, InAs, InSb and black phosphorus, whose calculated gaps are under 0.1 eV, came within 13% of their measured conductivities. Cu, TiC and θ-TaN came within 15% of the lattice's part in published calculations that have that scattering, but W was 4 times as high. Al was about 2 to 3.5 times as high as published even without it. TiN, HfN, TaC and NbC, which were checked for their high values, were 4 to 9 times as high as published lattice parts.", "The heat capacity is 1.92 MJ/(m³ K). In displacements as large as classical thermal motion's, the cubic forces are 33% of the harmonic ones. The strongest bonds set that figure, which says little of a loosely held atom. Over all the modes, most of which carry little heat, the phonons' widths are on average 7.5% of their frequencies. Four-phonon collisions make 11% of the scattering of those that carry the heat.", "Half of the heat is carried by phonons below 45 cm⁻¹, and nine tenths below 93, in a spectrum that reaches 231. Half is carried by free paths of over 7.8 nm, in modes that hold 1.1% of the heat capacity. Half is carried by phonons that are faster than 2.0 km/s, and half by those that live longer than 3.5 ps. These medians follow whichever modes still carry the heat, so more scattering can raise them.", "By frequency, in steps of 20 cm⁻¹ from zero, the shares of the heat are 12, 31, 31, 12, 5, 4 and 2%, with 3% above 140. By branch, counted from the lowest at each wavevector, the first 6 carry 28, 25, 30, 2, 1 and 1%, and the other 24 together 12%.", "These are the 8 modes with the largest shares of the heat on this mesh of 1,089 wavevectors, each with its number of equivalent wavevectors, its frequency, speed and lifetime, and their joint share: branch 3 at q = (1/11, 0, 0), ×6, 24 cm⁻¹, 4.3 km/s, 15 ps, 6.1%; branch 3 at q = (0, 0, 1/3), ×2, 27 cm⁻¹, 4.2 km/s, 27 ps, 4.8%; branch 2 at q = (1/11, 0, 0), ×6, 12 cm⁻¹, 2.3 km/s, 22 ps, 2.6%; branch 1 at q = (1/11, 0, 1/3), ×6, 18 cm⁻¹, 2.1 km/s, 22 ps, 2.3%; branch 3 at q = (1/11, 0, 1/3), ×6, 35 cm⁻¹, 4.0 km/s, 6.2 ps, 2.3%; branch 3 at q = (1/11, 1/11, 0), ×6, 40 cm⁻¹, 4.0 km/s, 6.7 ps, 2.0%; branch 2 at q = (0, 1/11, 1/3), ×6, 18 cm⁻¹, 2.2 km/s, 18 ps, 1.9%; branch 3 at q = (0, 1/11, 1/3), ×6, 36 cm⁻¹, 4.0 km/s, 4.4 ps, 1.7%. The modes nearest Γ also stand for the longer waves that the mesh misses, so their shares, and those of the lowest frequencies, depend on the mesh.", "It would be 9% higher without four-phonon scattering, the same with one isotope of each element, and the same by relaxation times, which treat every collision as resisting the flow. Tunnelling between modes gives 31% of it, or 0.34 W/(m K), which is left out of the shares of the heat above. Our own correction for the longest sound waves, which phono3py's mesh samples poorly, gives 8% of the conductivity. In grains of 100 nm, whose walls scatter every phonon, it is 0.99 W/(m K), or 89% as much. That includes 0.34 W/(m K) of tunnelling, which was calculated again with the walls' scattering added to the modes' widths. Of the heat in those grains, tunnelling aside, half is carried below 48 cm⁻¹ and nine tenths below 100, and the lowest three branches carry 81%. With tunnelling, the conductivity within such a grain is 0.88 W/(m K) along a, 0.88 along b and 1.21 along c. Tunnelling isn't calculated again for the mean values without four-phonon scattering and with one isotope of each element, but is held at 0.34 W/(m K).", "By the fitted force constants, the lowest optical mode at Γ is 76 cm⁻¹, with 85% of its kinetic energy on Se (50% on Se2 and 35% on Se1); and the lowest mode of the waves that double the cell, at q = (0, 1/2, 1), is 48 cm⁻¹, with 69% of its kinetic energy on Se (38% on Se2 and 32% on Se1) and 22% on Mn. A mode can be low because its atoms are heavy, so these shares needn't show which atom is held most loosely.", "At 600 K its phonons are strongly damped. Heat then also shifts their frequencies, which is left out, and can change the value by a third or more.", "A separate calculation of its harmonic spectrum, by frozen waves, found no imaginary mode at its own wavevectors.", "The remaining notes are on the crystal's structure and ground state.", "The Mn and Ti ions lie on a symmetry axis and, by a rough count from the net moment, may have their d level partly filled, and no run started from a Jahn–Teller distortion that alternates from ion to ion. So r²SCAN could have missed a gap that needs such a distortion, or an order of the orbitals or charges."]}, "run_times": {"this_property": ["Drawing of randomly displaced supercells: 2 s on 4 vCPUs (AMD EPYC).", "r²SCAN single point, 146 runs (spin-polarised): from 35 s (30 atoms, 32 k-points) to 2.6 min (50 atoms, 24 k-points) on 16 vCPUs, summing to 2.9 h.", "phono3py and FourPhonon, phonon Boltzmann transport with three-phonon scattering and randomly sampled four-phonon processes, after a fit of force constants to given forces (10 atoms, 1,089 three-phonon q-points): 4.2 min on 16 vCPUs (Intel Xeon).", "Together these used 47 vCPU-hours."]}}